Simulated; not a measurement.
{"formula": "PbPdCl4", "space_group": "I-4m2", "property": "band gap", "method": {"name": "HSE06, without phonons or spin–orbit coupling, but for the values that name the coupling", "program": "dft", "known_error": "We have no test on such crystals, and in our tests on nine compounds of Pd, Pt or Ir without moments, none an oxide, fluoride or chloride, HSE06 missed the measured gap by 0.3 eV on average, either way."}, "notes": ["The change that spin–orbit coupling makes to the gap is from HSE06 made self-consistent with it.", "In our tests on five halides of Tl or Pb, HSE06's gap with the coupling was 0.4 to 1.0 eV narrower than the measured one.", "Coordinates of k are in the reciprocal axes of the conventional cell."], "structure": {"cell": {"a": 6.789, "c": 7.168}, "sites": [["Pb", "2a", 0, 0, 0], ["Pd", "2c", 0, 0.5, 0.25], ["Cl", "8h", 0.2401, 0.7401, 0.25]], "relaxed_in": "r²SCAN+rVV10", "starting_structure": "a calculated one from the Alexandria database"}, "values": {"band_gap_eV": 2.45, "gap_type": "indirect", "valence_top_at": "zone-boundary point k = (0, 0, 1)", "conduction_bottom_at": "zone-boundary point k = (0.5, 0.5, 0.5)", "least_direct_gap_eV": 2.91, "least_direct_gap_at": "zone-boundary point k = (0.5, 0.5, 0.5)", "band_gap_with_spin_orbit_eV": 2.24, "gap_type_with_spin_orbit": "direct, or nearly so", "least_direct_gap_with_spin_orbit_eV": 2.24}, "ground_state": {"method": "r²SCAN+rVV10", "program": "dft", "energy_above_hull_meV_per_atom": 69, "band_gap_eV": 1.46, "band_gap_with_spin_orbit_eV": 1.4, "magnetic_order": "none"}, "run_times": {"this_property": ["HSE06 single point with band energies, 2 runs (6 atoms): 12 s (3×3×3 k-mesh, bands at 2 k-points) and 25 s (5×5×5 k-mesh, bands at 4 k-points) on 16 vCPUs (Intel Xeon).", "HSE06+SOC single point with band energies (6 atoms, 3×3×3 k-mesh, bands at 2 k-points): 60 s on 16 vCPUs (Intel Xeon).", "Together these used 26 vCPU-minutes."]}}